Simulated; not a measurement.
{"formula": "Ba2CoRuO6", "space_group": "C2/m", "property": "a calculation that gave no result", "of": {"calculation": "a slab", "settings": {"faces": 3, "most_electrons": 3000, "hybrid_electrons": 1200, "states": true, "thickness": 12, "hybrid": true}, "face": "(0 0 1)", "cut": "1 of 2"}, "method": {"name": "a slab, for the crystal as relaxed in r²SCAN+U (U = 2.3 eV on Co)", "program": "dft"}, "notes": ["The remaining notes are on the crystal's structure and ground state.", "r²SCAN+U can choose the wrong magnetic order, or give one to a crystal that really has none.", "With a U, an order of the d orbitals can distort a crystal far more than it really does."], "caution": "The crystal's structure or ground state is in some doubt; see the notes after the results.", "structure": {"cell": {"a": 9.806, "b": 5.789, "c": 10.046, "beta": 110.58}, "sites": [["Ba", "4i", 0.1262, 0, 0.3892], ["Ba", "4i", 0.2915, 0, 0.8604], ["Co", "2a", 0, 0, 0], ["Co", "2d", 0, 0.5, 0.5], ["Ru", "4i", 0.4041, 0, 0.2301], ["O", "4i", 0.1944, 0, 0.1229], ["O", "4i", 0.3969, 0, 0.6305], ["O", "8j", 0.0536, 0.2588, 0.88], ["O", "8j", 0.1218, 0.2772, 0.6292]], "relaxed_in": "r²SCAN+U (U = 2.3 eV on Co)", "starting_structure": "a guess, made by putting other elements into another crystal's structure, and relaxing or resizing it with learned potentials"}, "ground_state": {"method": "r²SCAN+U", "program": "dft", "energy_above_hull_meV_per_atom": 0, "magnetic_order": "antiferromagnetic", "kind_of_order_is_decided_in_this_method": false}, "notes_on_the_results": {"notes": ["The slab of (0 0 1) gave no values. A run needed more time or memory than it was given.", "The remaining notes are on the crystal's structure and ground state.", "The crystal's relaxation began in space group R-3m with 20 atoms in the primitive cell, and didn't keep that symmetry.", "The magnetic order is undecided, since the states that were compared may fill their orbitals differently.", "Against the structure on which the magnetic orders were first compared, the lowest one's relaxation strains the crystal by up to 2.3% and shifts atoms by up to 0.18 Å.", "The crystal has moments on Ru, which has no U, and in our tests on such compounds the gap in r²SCAN+U was typically a third of HSE06's.", "The ground state leaves out spin–orbit coupling, which is strong on Ru, and can change or remove the moments, and with them the order and any gap."]}, "run_times": {"this_calculation": ["The learned potential PET-OMat, first guess at the structure, which DFT may not use (40 atoms): 10 s on 4 vCPUs (Intel Xeon).", "The learned potential PET-OMat, screening and relaxations of candidate slabs, 5 runs: from 8 s (at most 96 atoms) to 14 min (at most 200 atoms, 11 faces) on 16 vCPUs, summing to 22 min.", "r²SCAN+U single point, 11 runs (spin-polarised): from 27 s (40 atoms, 60 k-points) to 1.7 h (200 atoms, 9 k-points, cell with vacuum) on 16 vCPUs (Intel Xeon), summing to 2.7 h.", "r²SCAN+U single point, 3 runs (spin-polarised, cell with vacuum): from 9.7 min (120 atoms, 30 k-points) to 55 min (200 atoms, 30 k-points) on 32 vCPUs, summing to 81 min.", "r²SCAN+U relaxation in a fixed cell, 7 runs (spin-polarised): from 3.0 min (40 atoms, 60 k-points, 6 steps) to 52 min (120 atoms, 8 k-points, cell with vacuum, 12 steps) on 16 vCPUs (Intel Xeon), summing to 2.0 h.", "r²SCAN+U relaxation in a fixed cell, 2 runs (spin-polarised, cell with vacuum): 16 min (200 atoms, 6 k-points, 7 steps) and 20 min (120 atoms, 14 k-points, 8 steps) on 32 vCPUs (Intel Xeon).", "r²SCAN+U single point with band energies, 3 runs (spin-polarised): from 9 s (40 atoms, 18 k-points, bands at 1 k-point) to 41 min (200 atoms, 9 k-points, bands at 14 k-points, cell with vacuum) on 16 vCPUs, summing to 41 min.", "HSE06 single point with band energies (40 atoms, 18 k-points, bands at 3 k-points, spin-polarised): 1.7 min on 32 vCPUs (Intel Xeon).", "HSE06 single point, with its SCF unconverged (120 atoms, 4 k-points, spin-polarised, cell with vacuum): 43 min on 32 vCPUs (AMD EPYC).", "HSE06 single point (120 atoms, 4 k-points, spin-polarised, cell with vacuum): 3.9 h on 32 vCPUs (AMD EPYC).", "r²SCAN+U single point, with its SCF unconverged, 2 runs (120 atoms, 15 k-points, spin-polarised, cell with vacuum): 75 min to 3.3 h each on 32 vCPUs.", "r²SCAN+U single point, out of memory, 2 runs (spin-polarised, cell with vacuum): 7 s (120 atoms, 15 k-points) and 25 s (200 atoms, 30 k-points) on 32 vCPUs.", "Together these used 449 vCPU-hours."]}}